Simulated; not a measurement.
{"property": "adsorption energy", "adsorbate": "CO2", "adsorbate_name": "carbon dioxide", "adsorbate_formula": "CO2", "surface": "Mo(110), with half a layer of O in threefold hollows (2×1)", "series": ["Adsorption of oxidants on Mo(110), with half a layer of O in threefold hollows (2×1), changing the oxidant", "Adsorption of CO2 on metals with adsorbed O, changing the metal, with its usual cover of O", "Adsorption of CO2 on the metals, nitrides and oxides that meet in selective deposition, changing the surface"], "definition": "The energy of the slab with one adsorbate, less those of the relaxed clean slab and the free adsorbate, so that a negative one means binding. It has no zero-point, thermal or spin–orbit term.", "method": "Plane-wave PAW DFT, with a dipole correction and Gaussian smearing of 0.2 eV, extrapolated to none. r²SCAN+rVV10 relaxed the slabs at a cutoff of 570 eV with a Γ-centred 3×3 mesh. rev-vdW-DF2 and vdW-DF2 each relaxed the lowest structure and its references again, with no search of its own (so a looser form may be lower in it) and with the slab scaled to its own lattice, at 510 eV (570 for vdW-DF2). The free adsorbate is in a box, at Γ with 0.01 eV of smearing. The DFT code's cutoffs are the middle of a smooth edge, and its single points have its search for lower electronic states. The slab's runs have no spin.", "slab": "The slab was cut from the bulk crystal, with 4 atomic layers. The lowest 2 are held at the bulk's places. Its cell has 64 Mo and 8 O, and one adsorbate on one side, which is 0.89 per nm².", "search": "The learned potential PET-MAD with D3 and another learned potential proposed poses from 208 starts and 24 further moves. DFT took a few steps in 10 trials, and went on to relax 4. The search was for the whole molecule, and didn't look for its reactions, whose products may lie much lower. Starts were put in contact, so a barrier may lie between the gas and a structure here.", "known_errors": "This sort of face wasn't checked against measurements. On others r²SCAN+rVV10 mostly bound small adsorbates too strongly, with mean errors of 23% for atoms, radicals and CO on bare metals, 31% for other molecules there and 41% on bare conducting compounds. Against the RPA on its own structures, on Cu, Ru, Mo and TiN, r²SCAN+rVV10 bound molecules more strongly by 0.42 eV on average (44%, in 38 cases), and atoms and radicals by 0.45 eV (12%, in 17). rev-vdW-DF2 did so by 21% and 13%. In 70 random cases, two searches that were at least as thorough as this one differed by over 0.05 eV in five (by up to 1.2 eV, or about 50%), and in a sixth only one of them found a minimum with the molecule whole. So a lower structure is missed in a few per cent or more. In 25 cases, 1.3 to 2 times the area moved the energy by 0.02 eV on average (1%), and 0.19 at most. On ten metallic faces two more held layers moved CO's and O's energies by 0.06 eV on average (2%), and by 0.13 at most.", "notes": ["The pattern of O is borrowed from W(110)."], "adsorption_energy_eV": {"r²SCAN+rVV10": -0.56, "rev-vdW-DF2": -0.37, "vdW-DF2": null}, "why_null": {"vdW-DF2": "It didn't keep this form in that functional. It is split into CO (bonded to the surface's Mo) and O (bonded to the surface's Mo). Within the adsorbate 1 C–O bond opened."}, "agreement": "The 2 functionals agree on the sign. They span 0.19 eV, or 34% of r²SCAN+rVV10's value.", "log10_of_the_desorption_rate_per_s": {"about": "Only an estimate, which takes the binding energy for the barrier. Its prefactor of 1e16 per second is assumed, and could be off by two or three powers of ten. Each 0.1 eV of error in the energy is about another, and r²SCAN+rVV10 mostly binds too strongly, so the true rate is probably higher, and may lie outside the range. A reaction may come first.", "150 °C": {"r²SCAN+rVV10": 9, "range_over_the_functionals": [9, 12]}, "300 °C": {"r²SCAN+rVV10": 11, "range_over_the_functionals": [11, 13]}}, "in_r²SCAN+rVV10": {"geometry": {"about": "A bond here is a distance within 0.4 Å of the sum of two covalent radii, or 0.3 Å with H.", "binding": "Its C is bonded to 2 Mo of the surface; 1 of its O is bonded to 2 Mo of the surface; 1 of its O is bonded to 1 Mo of the surface.", "bonds_to_the_surface": {"adsorbate C (which had bonds to 2 O) to surface Mo (which had 1 O among its neighbours)": {"ang": [2.09], "bond_index_ICOBI": [0.65]}, "adsorbate O (which had bonds to 1 C) to surface Mo (which had 1 O among its neighbours)": {"ang": [2.16], "bond_index_ICOBI": [0.38]}, "adsorbate O (which had bonds to 1 C) to surface Mo (which had 2 O among its neighbours)": {"ang": [2.19, 2.27], "bond_index_ICOBI": [0.29, 0.31]}, "adsorbate C (which had bonds to 2 O) to surface Mo (which had 2 O among its neighbours)": {"ang": [2.39], "bond_index_ICOBI": [0.2]}}, "height_of_its_lowest_C_over_the_outermost_O_ang": 0.42, "its_most_changed_bonds_free_and_adsorbed_ang": {"C–O": [[1.16, 1.35], [1.16, 1.255]]}, "angles_free_and_adsorbed_deg": {"at its bonded C": [[180.0], [122.9]]}, "largest_move_in_the_slab_but_for_H_ang": {"Mo": 0.19}, "shortest_distance_to_its_periodic_images_ang": 8.75}, "parts_of_the_energy_eV": {"straining_the_slab": 0.58, "straining_the_adsorbate": 3.54, "joining_the_two_in_those_shapes": -4.68}, "rVV10's_term_within_the_whole_eV": -0.31, "bader_charges_e": {"net_on_the_adsorbate's_atoms": -1.16, "at_its_closest_bonds_before_and_after": {"surface Mo (which had 1 O among its neighbours)": [0.37, 0.58], "adsorbate O (which had bonds to 1 C)": [-1.17, -1.12], "adsorbate C (which had bonds to 2 O)": [2.34, 1.09], "surface Mo (which had 2 O among its neighbours)": [0.62, 0.84]}}, "dipole_of_the_free_adsorbate_debye": 0.0, "work_function_clean_and_covered_eV": [5.17, 5.62], "d_band_centre_of_the_clean_site_from_the_fermi_level_eV": {"Mo": -0.37}, "vibrations": {"about": "Harmonic and unscaled. The slab is fixed but for atoms bonded to the adsorbate (unless 6.5 or more times as heavy as their partner), so some modes are partly the slab's. The zero-point change is with all of it fixed. The adsorbed list has only modes with over 12% of their kinetic energy on the adsorbate. Modes against the surface are rough, and those under 100 cm⁻¹ aren't listed.", "free_per_cm": [2416, 1361, 668, 668], "adsorbed_per_cm": [1433, 1030, 715, 550, 398, 329, 267, 261, 254, 248, 217, 209, 157, 143], "change_of_zero_point_energy_on_adsorption_eV": 0.0}, "other_relaxed_structures": [{"binding": "Its C is bonded to 3 Mo of the surface; 1 of its O is bonded to 2 Mo of the surface; 1 of its O is bonded to 1 Mo of the surface.", "closest_bonds": ["adsorbate C (which had bonds to 2 O) to surface Mo (which had 2 O among its neighbours), 2.14 Å", "adsorbate O (which had bonds to 1 C) to surface Mo (which had 1 O among its neighbours), 2.20 Å"], "energy_from_the_same_zero_eV": -0.54}, {"binding": "Its C is bonded to 1 Mo of the surface; 1 of its O is bonded to 2 Mo of the surface.", "closest_bonds": ["adsorbate C (which had bonds to 2 O) to surface Mo (which had 1 O among its neighbours), 2.18 Å", "adsorbate O (which had bonds to 1 C) to surface Mo (which had 1 O among its neighbours), 2.09 Å"], "energy_from_the_same_zero_eV": -0.48}, {"binding": "No atom of it is within bonding distance of the surface, and it has no ordinary hydrogen bond.", "energy_from_the_same_zero_eV": -0.33}], "structure": {"about": "In Å, from the slab's nearest atom, with z along the outward normal.", "cell_ang": [[10.891, 0.0, 0.0], [-3.63, 10.268, 0.0], [0.0, 0.0, 25.0]], "adsorbate": ["O -1.69 -0.42 2.34", "C -0.82 -1.00 1.64", "O -0.51 -2.30 1.79"], "nearest_atoms_of_the_slab": ["Mo 0.00 0.00 0.00", "Mo 0.83 -2.75 0.16", "Mo -1.83 -2.83 0.13", "Mo -2.62 -0.21 0.28", "O -3.34 -1.96 1.22", "O 2.30 -1.82 1.24", "O -2.31 -4.50 1.22", "O 1.46 0.79 1.23", "O -4.15 0.73 1.23", "Mo -0.87 -5.38 0.08", "Mo -0.95 2.43 0.05", "Mo -0.89 -1.46 -2.13"]}}, "as_the_other_functionals_relaxed_it": {"rev-vdW-DF2": {"lattice_longer_by_percent": 0.1, "bond_from_its_C_to_Mo_ang": 2.09}}, "orbital_levels_from_the_vacuum_eV": {"about": "An empty level within 1.2 eV of the vacuum is left out.", "r²SCAN+rVV10": {"free_adsorbate": {"highest_filled": -9.39}}}, "runs_below": "They are those on the slab with its adsorbate, and any that ran out of memory. The references' had like inputs, and are left out with their warnings. The first steps were stopped after six on purpose, which the DFT code can call a failure.", "run_times": ["relaxations with a learned potential, and not DFT (75 atoms): 23 s on one shared H100.", "search for poses with the learned potential PET-MAD-S 1.6.0 and D3 (75 atoms): 666 s on 16 vCPUs (AMD EPYC).", "r²SCAN+rVV10 first steps from several poses in the DFT code, 3 runs (75 atoms): 743 to 2,205 s each on 8 vCPUs (AMD EPYC, Intel Xeon).", "r²SCAN+rVV10 relaxation, 4 runs (75 atoms): 177 to 548 s each on 8 vCPUs (AMD EPYC, Intel Xeon).", "r²SCAN+rVV10 forces at displaced structures, for vibrations, in the DFT code (75 atoms): 4,599 s on 8 vCPUs (AMD EPYC).", "run in the DFT code that needed more memory, 2 runs: 415 to 453 s each on 8 vCPUs (AMD EPYC).", "r²SCAN+rVV10 single point (75 atoms): 352 s on 16 vCPUs (AMD EPYC).", "r²SCAN+rVV10 single point, 3 runs (75 atoms): 377 to 1,155 s each on 8 vCPUs (AMD EPYC, Intel Xeon).", "rev-vdW-DF2 relaxation (75 atoms): 169 s on 8 vCPUs (AMD EPYC).", "rev-vdW-DF2 single point (75 atoms): 129 s on 8 vCPUs (Intel Xeon).", "vdW-DF2 relaxation (75 atoms): 1,263 s on 8 vCPUs (AMD EPYC).", "vdW-DF2 single point (75 atoms): 245 s on 8 vCPUs (Intel Xeon)."]}